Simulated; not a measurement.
{"formula": "Ge3N4", "space_group": "I-43d", "property": "relaxed structure and formation energy", "method": {"name": "r²SCAN", "program": "dft", "known_error": "On compounds other than oxides and halides in our tests, it missed measured formation enthalpies by 0.06 eV per atom and volumes by 1.6% on average. Its competing phases and elements may have used any of our builds. Put on one zero, their energies agreed within 0.13 meV per atom in nine of ten, but about one magnetic run in fifty ended in another state."}, "notes": ["A learned potential took the relaxation's first steps, and DFT finished it. No distortion of lower symmetry was looked for, except any that an order of spins or orbitals brings, so the crystal may be unstable against one.", "The hull is built from a list of measured and predicted phases of these elements, in the same method. Most of those were relaxed by a learned potential and then loosely by DFT, which in a few left the potential's cell as it was.", "The formation energy is relative to diamond Ge and N₂ molecules.", "A real form can lie above another if it is made at high pressure or temperature. DFT can also misrank two forms, as r²SCAN puts rutile above anatase, and hcp Co above bcc.", "The gap in r²SCAN is typically 20 to 30% too narrow, by our tests."], "values": {"formation_energy_eV_per_atom": -0.106, "energy_above_hull_meV_per_atom": 58, "cohesive_energy_eV_per_atom": 4.5, "band_gap_eV": 2.4, "gap_is_direct": false, "least_direct_gap_eV": 2.44, "density_g_per_cm3": 5.77, "volume_Å3_per_atom": 11.26, "magnetic_order": "none", "dimensions_of_bonding": 3, "is_polar": false, "nearest_neighbours_Å": {"Ge–N": 1.85}, "neighbours": {"Ge": "4 N at 1.85 Å [GeN₄ tetrahedron]", "N": "3 Ge at 1.85 Å"}, "shortest_distances_of_other_pairs_Å": {"Ge–Ge": 3.18}, "lowest_mixture_of_other_formulas": [{"formula": "N2", "space_group": "Pa-3", "share_of_atoms": 0.571, "formation_energy_eV_per_atom": -0.016, "structure_is_from": "the Materials Project"}, {"formula": "Ge", "share_of_atoms": 0.429}], "energy_above_that_mixture_meV_per_atom": -97}, "measured": ["Measured on Ge3N4 (rhombohedral, R-3): density 5.29 g/cm³ (X-ray).", "Measured on Ge3N4 (phase not stated): density 5.25 g/cm³ (300 K).", "Measured on Ge3N4 (rhombohedral, R-3): density 5.25 g/cm³ (pycnometry).", "Measured on Ge3N4 (phase not stated): formation enthalpy -15.7 kcal/mol (298 K).", "Measured on Ge3N4 (phase not stated): formation enthalpy -65.3 kJ/mol (298 K).", "Measured on Ge3N4 (phase not stated): formation enthalpy -65.3 kJ/mol, or -0.0967 eV/atom (298 K)."], "structure": {"cell": {"a": 6.806}, "sites": [["Ge", "12a", 0.375, 0, 0.25], ["N", "16c", 0.2227, 0.2227, 0.2227]], "relaxed_in": "r²SCAN", "before_relaxation": {"source": "a calculated one from the Alexandria database", "space_group": "I-43d", "cell": {"a": 6.871}, "sites": [["Ge", "12a", 0.375, 0, 0.25], ["N", "16c", 0.2226, 0.2226, 0.2226]]}}, "notes_on_the_results": {"notes": ["Through its 4 N, Ge shares corners with 8 Ge (Ge–N–Ge 119°).", "The crystal lies 58 meV per atom above another structure of this formula, one from the Materials Project in space group P31c. That structure has a formation energy of −0.164 eV per atom and 12.4 Å³ per atom, and is listed with 28 atoms in its primitive cell. On its own mesh of k-points, that structure's gap is 2.8 eV in r²SCAN. The Materials Project or the COD lists a sample in that space group.", "The relaxed crystal is itself among the listed phases, one from the Materials Project, and the Materials Project or the COD lists a sample in its space group.", "No moments survive from a start with parallel spins.", "The band gap is indirect, from a point near k = (0.43, 0.43, 0) to Γ. The least direct gap lies at Γ. Here k is in the reciprocal axes of the conventional cell."]}, "run_times": {"relaxation_and_ground_state": ["The learned potential PET-MAD, first guess at the structure, which DFT may not use (14 atoms): 12 s on 4 vCPUs (AMD EPYC).", "r²SCAN single point, 2 runs (14 atoms): 10 s (7×7×7 k-mesh) and 11 s (4×4×4 k-mesh, spin-polarised) on 4 vCPUs (AMD EPYC).", "r²SCAN relaxation (14 atoms, 4×4×4 k-mesh, 4 steps): 8 s on 4 vCPUs (AMD EPYC).", "r²SCAN single point with band energies, 3 runs (14 atoms, 4×4×4 k-mesh): from 18 s to 22 s (both of those: bands at 33 k-points) on 4 vCPUs (AMD EPYC), summing to 59 s.", "Together these used 6.7 vCPU-minutes."]}}